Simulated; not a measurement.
{"series": "XPS lines: interstitial H in a stack of amorphous HfO₂ on amorphous SiO₂, by its depth at interface 1, amorphous HfO₂ under amorphous SiO₂", "what_changes": "its depth. The atom with the hole differs too, as each member says", "about": "These values are gathered from the members' own records, and the series may have further members that aren't given here. A pair of members is compared in the methods that have both. The methods disagree on it if two put it in opposite orders, each by more than any stated margin, and it's otherwise too close to tell if one is within that margin. Signs are counted likewise. A percentage is null where the mean size is within the margin. Agreement between methods doesn't show that they're right.", "quantities": [{"quantity": "the change that the defect makes in an atom's Hf 4f binding energy, in eV, with the defect in charge +1", "methods_and_checks": ["XPS binding energies by ΔSCF in VASP 6.6.1, with plane waves to 420 eV and PAW potentials, in the screened hybrid HSE06, the meta-GGA r²SCAN and the GGA PBEsol, each self-consistent. A binding energy is the total energy with one core electron taken from one atom, less the ground state's, with the atoms held. The valence electrons relax about the hole. The hole is spherical and has no spin, and the other core electrons are frozen, so there are no multiplets, spin–orbit splittings, satellites or widths. The structures were relaxed beforehand in our DFT code's HSE06. The runs have the one k-point (¼, ¼, ¼). The electron leaves the cell, and the hole's periodic images are removed by this study's own solution of Komsa and Pasquarello's model, with the layers' calculated optical permittivities. That leaves a lone hole at its nearest interface, with the thick layer on each side going on for ever, and with any layer of under 8.5 Å between them as it is. No layer has free carriers. The defect has the lowest form that a search found near its site, from starts that were built by rule or proposed by learned potentials. It's named as it was built, and its bonds show what it became. Only a few of the added and near atoms have a hole. Most near ones were picked for a bond to an added atom or for the largest change of their potential in our DFT code, so they aren't typical. Each charge has the spin that a search for lower electronic states found in our DFT code, and keeps it with the hole. Of the charges that stayed at the defect, those given are up to three that HSE06 has lowest as the Fermi level crosses the gap of amorphous HfO₂, with the one at its top, and the neutral one of a bare O vacancy. None under −4 was tried, and those over +4 only for some impurities and added protons. The defect's own images are removed by that model too, with static permittivities, and its cell is lined up with the clean stack at the far atoms. Each binding energy is calculated as a difference from the same line in a gas. A shift uses no measured value. The valence edge of amorphous HfO₂ is its bulk's, at the layer's middle in the clean stack, in each functional's own bands, and a crystal's includes spin–orbit coupling. Its distance from this cell's last filled level is our DFT code's, with r²SCAN's for PBEsol. A measurement from the Fermi level is higher by that level's height over the edge. Against measurements, this study's HSE06 values (r²SCAN's at metals) were off on average by 0.32 eV (28.4%) in 55 shifts of atoms at interfaces or defects (with the right sign in 50 of the 51 of 0.3 eV or more), 0.33 eV (12.1%) in 16 shifts between layers (with the right sign in 16 of the 16 of 0.3 eV or more) and 0.42 eV (42% of a typical shift of 1 eV) in 38 lines counted from another element's or from a metal's Fermi level. Our marks are 25% with nine right signs in ten for each of the first two groups, and 0.5 eV for the third. By those, the first misses. Without GeO₂'s values, whose miss led us to change Ge's PAW file, the first group was 0.29 eV (26.6%) off, and the first misses. 49 more measured values have no calculated one. A measured peak's assignment to a bonding is itself often inferred, and some were measured on another shell, as Ga's and Ge's 3d. As a test of the frozen core, HSE06's shifts between gas molecules were set against all-electron ΔSCF in PySCF: Hf 4f was, on average over 3 shifts, 0.29 eV (21%) too large. Each value is one atom's, in one small model, and atoms of one bonding differ by a few tenths of an eV in a glass. The core is frozen but for the hole."], "members": [{"member": "interstitial H, 4.6 Å into the amorphous HfO₂ from interface 1: Hf23, 3.5 Å from the defect's centre, with bonds to six O", "HSE06": 0.28, "r²SCAN": 0.27, "PBEsol": 0.25}, {"member": "interstitial H, 1.7 Å into the amorphous SiO₂ from interface 1: Hf10, 4.6 Å from the defect's centre, with bonds to six O", "HSE06": 0.32, "r²SCAN": 0.31, "PBEsol": 0.29}, {"member": "interstitial H, 2.1 Å into the amorphous SiO₂ from interface 1: Hf36, 2.9 Å from the defect's centre, with bonds to six O", "HSE06": 0.71, "r²SCAN": 0.69, "PBEsol": 0.64}], "agreement": {"margin": 0.1, "all methods": {"on_each_member's_sign": {"agree": 3, "disagree": 0}, "on_each_pair's_order": {"agree": 2, "disagree": 0, "too_close_to_tell": 1}}, "r²SCAN against HSE06": {"on_each_member's_sign": {"agree": 3, "disagree": 0}, "on_each_pair's_order": {"agree": 2, "disagree": 0, "too_close_to_tell": 1}, "mean_difference": -0.0133, "mean_absolute_difference_as_percent_of_the_mean_size": 3.1, "mean_absolute_difference_in_changes_between_members_as_percent_of_their_mean_size": 2.3}, "PBEsol against HSE06": {"on_each_member's_sign": {"agree": 3, "disagree": 0}, "on_each_pair's_order": {"agree": 2, "disagree": 0, "too_close_to_tell": 1}, "mean_difference": -0.0433, "mean_absolute_difference_as_percent_of_the_mean_size": 9.9, "mean_absolute_difference_in_changes_between_members_as_percent_of_their_mean_size": 9.3}}}, {"quantity": "the change that the defect makes in an atom's O 1s binding energy, in eV, with the defect in charge +1", "methods_and_checks": ["XPS binding energies by ΔSCF in VASP 6.6.1, with plane waves to 420 eV and PAW potentials, in the screened hybrid HSE06, the meta-GGA r²SCAN and the GGA PBEsol, each self-consistent. A binding energy is the total energy with one core electron taken from one atom, less the ground state's, with the atoms held. The valence electrons relax about the hole. The hole is spherical and has no spin, and the other core electrons are frozen, so there are no multiplets, spin–orbit splittings, satellites or widths. The structures were relaxed beforehand in our DFT code's HSE06. The runs have the one k-point (¼, ¼, ¼). The electron leaves the cell, and the hole's periodic images are removed by this study's own solution of Komsa and Pasquarello's model, with the layers' calculated optical permittivities. That leaves a lone hole at its nearest interface, with the thick layer on each side going on for ever, and with any layer of under 8.5 Å between them as it is. No layer has free carriers. The defect has the lowest form that a search found near its site, from starts that were built by rule or proposed by learned potentials. It's named as it was built, and its bonds show what it became. Only a few of the added and near atoms have a hole. Most near ones were picked for a bond to an added atom or for the largest change of their potential in our DFT code, so they aren't typical. Each charge has the spin that a search for lower electronic states found in our DFT code, and keeps it with the hole. Of the charges that stayed at the defect, those given are up to three that HSE06 has lowest as the Fermi level crosses the gap of amorphous HfO₂, with the one at its top, and the neutral one of a bare O vacancy. None under −4 was tried, and those over +4 only for some impurities and added protons. The defect's own images are removed by that model too, with static permittivities, and its cell is lined up with the clean stack at the far atoms. Each binding energy is calculated as a difference from the same line in a gas, and put on an absolute scale by the measured O 1s at 539.9 eV in H₂O (as given in Huang, J. Chem. Theory Comput., 20, 7990, 2024). A shift uses no measured value. The valence edge of amorphous HfO₂ is its bulk's, at the layer's middle in the clean stack, in each functional's own bands, and a crystal's includes spin–orbit coupling. Its distance from this cell's last filled level is our DFT code's, with r²SCAN's for PBEsol. A measurement from the Fermi level is higher by that level's height over the edge. Against measurements, this study's HSE06 values (r²SCAN's at metals) were off on average by 0.32 eV (28.4%) in 55 shifts of atoms at interfaces or defects (with the right sign in 50 of the 51 of 0.3 eV or more), 0.33 eV (12.1%) in 16 shifts between layers (with the right sign in 16 of the 16 of 0.3 eV or more) and 0.42 eV (42% of a typical shift of 1 eV) in 38 lines counted from another element's or from a metal's Fermi level. Our marks are 25% with nine right signs in ten for each of the first two groups, and 0.5 eV for the third. By those, the first misses. Without GeO₂'s values, whose miss led us to change Ge's PAW file, the first group was 0.29 eV (26.6%) off, and the first misses. 49 more measured values have no calculated one. A measured peak's assignment to a bonding is itself often inferred, and some were measured on another shell, as Ga's and Ge's 3d. Of the shifts in the first two groups, O's 12 were 0.50 eV (32.1%) off. As a test of the frozen core, HSE06's shifts between gas molecules were set against all-electron ΔSCF in PySCF: O 1s was, on average over 15 shifts, 0.02 eV (1%) off. Each value is one atom's, in one small model, and atoms of one bonding differ by a few tenths of an eV in a glass. The core is frozen but for the hole."], "members": [{"member": "interstitial H, 4.6 Å into the amorphous HfO₂ from interface 1: O119, bonded to the added H, with bonds to three Hf and one H", "HSE06": 2.55, "r²SCAN": 2.52, "PBEsol": 2.33}, {"member": "interstitial H, 4.6 Å into the amorphous HfO₂ from interface 1: O47, 4.2 Å from the defect's centre, with bonds to three Hf", "HSE06": 0.19, "r²SCAN": 0.18, "PBEsol": 0.16}, {"member": "interstitial H, 1.7 Å into the amorphous SiO₂ from interface 1: O72, bonded to the added H, with bonds to one H, one Hf and one Si", "HSE06": 3.4, "r²SCAN": 3.34, "PBEsol": 3.13}, {"member": "interstitial H, 2.1 Å into the amorphous SiO₂ from interface 1: O44, bonded to the added H, with bonds to one H, one Hf and one Si", "note": "Going by the potential at this atom in our DFT code's HSE06, a cell of twice the area would add -0.14 eV to its line.", "HSE06": 3.62, "r²SCAN": 3.59, "PBEsol": 3.39}], "agreement": {"margin": 0.1, "all methods": {"on_each_member's_sign": {"agree": 4, "disagree": 0}, "on_each_pair's_order": {"agree": 6, "disagree": 0}}, "r²SCAN against HSE06": {"on_each_member's_sign": {"agree": 4, "disagree": 0}, "on_each_pair's_order": {"agree": 6, "disagree": 0}, "mean_difference": -0.0325, "mean_absolute_difference_as_percent_of_the_mean_size": 1.3, "mean_absolute_difference_in_changes_between_members_as_percent_of_their_mean_size": 1.3}, "PBEsol against HSE06": {"on_each_member's_sign": {"agree": 4, "disagree": 0}, "on_each_pair's_order": {"agree": 6, "disagree": 0}, "mean_difference": -0.187, "mean_absolute_difference_as_percent_of_the_mean_size": 7.7, "mean_absolute_difference_in_changes_between_members_as_percent_of_their_mean_size": 6.6}}}, {"quantity": "the change that the defect makes in an atom's Hf 4f binding energy, in eV, with the defect in charge −1", "methods_and_checks": ["XPS binding energies by ΔSCF in VASP 6.6.1, with plane waves to 420 eV and PAW potentials, in the screened hybrid HSE06, the meta-GGA r²SCAN and the GGA PBEsol, each self-consistent. A binding energy is the total energy with one core electron taken from one atom, less the ground state's, with the atoms held. The valence electrons relax about the hole. The hole is spherical and has no spin, and the other core electrons are frozen, so there are no multiplets, spin–orbit splittings, satellites or widths. The structures were relaxed beforehand in our DFT code's HSE06. The runs have the one k-point (¼, ¼, ¼). The electron leaves the cell, and the hole's periodic images are removed by this study's own solution of Komsa and Pasquarello's model, with the layers' calculated optical permittivities. That leaves a lone hole at its nearest interface, with the thick layer on each side going on for ever, and with any layer of under 8.5 Å between them as it is. No layer has free carriers. The defect has the lowest form that a search found near its site, from starts that were built by rule or proposed by learned potentials. It's named as it was built, and its bonds show what it became. Only a few of the added and near atoms have a hole. Most near ones were picked for a bond to an added atom or for the largest change of their potential in our DFT code, so they aren't typical. Each charge has the spin that a search for lower electronic states found in our DFT code, and keeps it with the hole. Of the charges that stayed at the defect, those given are up to three that HSE06 has lowest as the Fermi level crosses the gap of amorphous HfO₂, with the one at its top, and the neutral one of a bare O vacancy. None under −4 was tried, and those over +4 only for some impurities and added protons. The defect's own images are removed by that model too, with static permittivities, and its cell is lined up with the clean stack at the far atoms. Each binding energy is calculated as a difference from the same line in a gas. A shift uses no measured value. The valence edge of amorphous HfO₂ is its bulk's, at the layer's middle in the clean stack, in each functional's own bands, and a crystal's includes spin–orbit coupling. Its distance from this cell's last filled level is our DFT code's, with r²SCAN's for PBEsol. A measurement from the Fermi level is higher by that level's height over the edge. Against measurements, this study's HSE06 values (r²SCAN's at metals) were off on average by 0.32 eV (28.4%) in 55 shifts of atoms at interfaces or defects (with the right sign in 50 of the 51 of 0.3 eV or more), 0.33 eV (12.1%) in 16 shifts between layers (with the right sign in 16 of the 16 of 0.3 eV or more) and 0.42 eV (42% of a typical shift of 1 eV) in 38 lines counted from another element's or from a metal's Fermi level. Our marks are 25% with nine right signs in ten for each of the first two groups, and 0.5 eV for the third. By those, the first misses. Without GeO₂'s values, whose miss led us to change Ge's PAW file, the first group was 0.29 eV (26.6%) off, and the first misses. 49 more measured values have no calculated one. A measured peak's assignment to a bonding is itself often inferred, and some were measured on another shell, as Ga's and Ge's 3d. As a test of the frozen core, HSE06's shifts between gas molecules were set against all-electron ΔSCF in PySCF: Hf 4f was, on average over 3 shifts, 0.29 eV (21%) too large. Each value is one atom's, in one small model, and atoms of one bonding differ by a few tenths of an eV in a glass. The core is frozen but for the hole."], "members": [{"member": "interstitial H, 3.0 Å into the amorphous HfO₂ from interface 1: Hf23, bonded to the added H, with bonds to six O and one H", "HSE06": -0.68, "r²SCAN": -0.63, "PBEsol": -0.59}, {"member": "interstitial H, 0.5 Å into the amorphous SiO₂ from interface 1: Hf10, bonded to the added H, with bonds to five O and one H", "note": "With the defect in charge −1, 9 bonds beyond the defect's own atoms have formed or broken, so the changes include a rearrangement of the stack.", "HSE06": -0.46, "r²SCAN": -0.41, "PBEsol": -0.37}, {"member": "interstitial H, 0.9 Å into the amorphous SiO₂ from interface 1: Hf36, bonded to the added H, with bonds to six O and one H", "note": "Going by the potential at this atom in our DFT code's HSE06, a cell of twice the area would add -0.11 eV to its line.", "HSE06": -0.48, "r²SCAN": -0.45, "PBEsol": -0.42}], "agreement": {"margin": 0.1, "all methods": {"on_each_member's_sign": {"agree": 3, "disagree": 0}, "on_each_pair's_order": {"agree": 2, "disagree": 0, "too_close_to_tell": 1}}, "r²SCAN against HSE06": {"on_each_member's_sign": {"agree": 3, "disagree": 0}, "on_each_pair's_order": {"agree": 2, "disagree": 0, "too_close_to_tell": 1}, "mean_difference": 0.0433, "mean_absolute_difference_as_percent_of_the_mean_size": 8.0, "mean_absolute_difference_in_changes_between_members_as_percent_of_their_mean_size": 9.1}, "PBEsol against HSE06": {"on_each_member's_sign": {"agree": 3, "disagree": 0}, "on_each_pair's_order": {"agree": 2, "disagree": 0, "too_close_to_tell": 1}, "mean_difference": 0.08, "mean_absolute_difference_as_percent_of_the_mean_size": 14.8, "mean_absolute_difference_in_changes_between_members_as_percent_of_their_mean_size": 13.6}}}, {"quantity": "the change that the defect makes in an atom's O 1s binding energy, in eV, with the defect in charge −1", "methods_and_checks": ["XPS binding energies by ΔSCF in VASP 6.6.1, with plane waves to 420 eV and PAW potentials, in the screened hybrid HSE06, the meta-GGA r²SCAN and the GGA PBEsol, each self-consistent. A binding energy is the total energy with one core electron taken from one atom, less the ground state's, with the atoms held. The valence electrons relax about the hole. The hole is spherical and has no spin, and the other core electrons are frozen, so there are no multiplets, spin–orbit splittings, satellites or widths. The structures were relaxed beforehand in our DFT code's HSE06. The runs have the one k-point (¼, ¼, ¼). The electron leaves the cell, and the hole's periodic images are removed by this study's own solution of Komsa and Pasquarello's model, with the layers' calculated optical permittivities. That leaves a lone hole at its nearest interface, with the thick layer on each side going on for ever, and with any layer of under 8.5 Å between them as it is. No layer has free carriers. The defect has the lowest form that a search found near its site, from starts that were built by rule or proposed by learned potentials. It's named as it was built, and its bonds show what it became. Only a few of the added and near atoms have a hole. Most near ones were picked for a bond to an added atom or for the largest change of their potential in our DFT code, so they aren't typical. Each charge has the spin that a search for lower electronic states found in our DFT code, and keeps it with the hole. Of the charges that stayed at the defect, those given are up to three that HSE06 has lowest as the Fermi level crosses the gap of amorphous HfO₂, with the one at its top, and the neutral one of a bare O vacancy. None under −4 was tried, and those over +4 only for some impurities and added protons. The defect's own images are removed by that model too, with static permittivities, and its cell is lined up with the clean stack at the far atoms. Each binding energy is calculated as a difference from the same line in a gas, and put on an absolute scale by the measured O 1s at 539.9 eV in H₂O (as given in Huang, J. Chem. Theory Comput., 20, 7990, 2024). A shift uses no measured value. The valence edge of amorphous HfO₂ is its bulk's, at the layer's middle in the clean stack, in each functional's own bands, and a crystal's includes spin–orbit coupling. Its distance from this cell's last filled level is our DFT code's, with r²SCAN's for PBEsol. A measurement from the Fermi level is higher by that level's height over the edge. Against measurements, this study's HSE06 values (r²SCAN's at metals) were off on average by 0.32 eV (28.4%) in 55 shifts of atoms at interfaces or defects (with the right sign in 50 of the 51 of 0.3 eV or more), 0.33 eV (12.1%) in 16 shifts between layers (with the right sign in 16 of the 16 of 0.3 eV or more) and 0.42 eV (42% of a typical shift of 1 eV) in 38 lines counted from another element's or from a metal's Fermi level. Our marks are 25% with nine right signs in ten for each of the first two groups, and 0.5 eV for the third. By those, the first misses. Without GeO₂'s values, whose miss led us to change Ge's PAW file, the first group was 0.29 eV (26.6%) off, and the first misses. 49 more measured values have no calculated one. A measured peak's assignment to a bonding is itself often inferred, and some were measured on another shell, as Ga's and Ge's 3d. Of the shifts in the first two groups, O's 12 were 0.50 eV (32.1%) off. As a test of the frozen core, HSE06's shifts between gas molecules were set against all-electron ΔSCF in PySCF: O 1s was, on average over 15 shifts, 0.02 eV (1%) off. Each value is one atom's, in one small model, and atoms of one bonding differ by a few tenths of an eV in a glass. The core is frozen but for the hole."], "members": [{"member": "interstitial H, 3.0 Å into the amorphous HfO₂ from interface 1: O119, 3.5 Å from the defect's centre, with bonds to three Hf", "HSE06": -0.15, "r²SCAN": -0.14, "PBEsol": -0.13}, {"member": "interstitial H, 3.0 Å into the amorphous HfO₂ from interface 1: O47, 2.3 Å from the defect's centre, with bonds to three Hf", "HSE06": -0.62, "r²SCAN": -0.6, "PBEsol": -0.54}, {"member": "interstitial H, 0.5 Å into the amorphous SiO₂ from interface 1: O72, 2.6 Å from the defect's centre, with bonds to two Hf and one Si", "note": "With the defect in charge −1, 9 bonds beyond the defect's own atoms have formed or broken, so the changes include a rearrangement of the stack.", "HSE06": 0.58, "r²SCAN": 0.55, "PBEsol": 0.54}, {"member": "interstitial H, 0.9 Å into the amorphous SiO₂ from interface 1: O44, 2.2 Å from the defect's centre, with bonds to two Si and one Hf", "HSE06": 1.31, "r²SCAN": 1.33, "PBEsol": 1.28}], "agreement": {"margin": 0.1, "all methods": {"on_each_member's_sign": {"agree": 4, "disagree": 0}, "on_each_pair's_order": {"agree": 6, "disagree": 0}}, "r²SCAN against HSE06": {"on_each_member's_sign": {"agree": 4, "disagree": 0}, "on_each_pair's_order": {"agree": 6, "disagree": 0}, "mean_difference": 0.005, "mean_absolute_difference_as_percent_of_the_mean_size": 3.0, "mean_absolute_difference_in_changes_between_members_as_percent_of_their_mean_size": 2.5}, "PBEsol against HSE06": {"on_each_member's_sign": {"agree": 4, "disagree": 0}, "on_each_pair's_order": {"agree": 6, "disagree": 0}, "mean_difference": 0.0075, "mean_absolute_difference_as_percent_of_the_mean_size": 6.4, "mean_absolute_difference_in_changes_between_members_as_percent_of_their_mean_size": 6.3}}}, {"quantity": "the change that the defect makes in an atom's Si 2p binding energy, in eV, with the defect in charge −1", "methods_and_checks": ["XPS binding energies by ΔSCF in VASP 6.6.1, with plane waves to 420 eV and PAW potentials, in the screened hybrid HSE06, the meta-GGA r²SCAN and the GGA PBEsol, each self-consistent. A binding energy is the total energy with one core electron taken from one atom, less the ground state's, with the atoms held. The valence electrons relax about the hole. The hole is spherical and has no spin, and the other core electrons are frozen, so there are no multiplets, spin–orbit splittings, satellites or widths. The structures were relaxed beforehand in our DFT code's HSE06. The runs have the one k-point (¼, ¼, ¼). The electron leaves the cell, and the hole's periodic images are removed by this study's own solution of Komsa and Pasquarello's model, with the layers' calculated optical permittivities. That leaves a lone hole at its nearest interface, with the thick layer on each side going on for ever, and with any layer of under 8.5 Å between them as it is. No layer has free carriers. The defect has the lowest form that a search found near its site, from starts that were built by rule or proposed by learned potentials. It's named as it was built, and its bonds show what it became. Only a few of the added and near atoms have a hole. Most near ones were picked for a bond to an added atom or for the largest change of their potential in our DFT code, so they aren't typical. Each charge has the spin that a search for lower electronic states found in our DFT code, and keeps it with the hole. Of the charges that stayed at the defect, those given are up to three that HSE06 has lowest as the Fermi level crosses the gap of amorphous HfO₂, with the one at its top, and the neutral one of a bare O vacancy. None under −4 was tried, and those over +4 only for some impurities and added protons. The defect's own images are removed by that model too, with static permittivities, and its cell is lined up with the clean stack at the far atoms. Each binding energy is calculated as a difference from the same line in a gas, and put on an absolute scale by the measured Si 2p at 107.3 eV in SiH₄ (as given in Ozaki, arXiv:1607.05544, 2016). A shift uses no measured value. The valence edge of amorphous HfO₂ is its bulk's, at the layer's middle in the clean stack, in each functional's own bands, and a crystal's includes spin–orbit coupling. Its distance from this cell's last filled level is our DFT code's, with r²SCAN's for PBEsol. A measurement from the Fermi level is higher by that level's height over the edge. Against measurements, this study's HSE06 values (r²SCAN's at metals) were off on average by 0.32 eV (28.4%) in 55 shifts of atoms at interfaces or defects (with the right sign in 50 of the 51 of 0.3 eV or more), 0.33 eV (12.1%) in 16 shifts between layers (with the right sign in 16 of the 16 of 0.3 eV or more) and 0.42 eV (42% of a typical shift of 1 eV) in 38 lines counted from another element's or from a metal's Fermi level. Our marks are 25% with nine right signs in ten for each of the first two groups, and 0.5 eV for the third. By those, the first misses. Without GeO₂'s values, whose miss led us to change Ge's PAW file, the first group was 0.29 eV (26.6%) off, and the first misses. 49 more measured values have no calculated one. A measured peak's assignment to a bonding is itself often inferred, and some were measured on another shell, as Ga's and Ge's 3d. Of the shifts in the first two groups, Si's 36 were 0.20 eV (10.8%) off. As a test of the frozen core, HSE06's shifts between gas molecules were set against all-electron ΔSCF in PySCF: Si 2p was, on average over 5 shifts, 0.26 eV (12%) too large. Each value is one atom's, in one small model, and atoms of one bonding differ by a few tenths of an eV in a glass. The core is frozen but for the hole."], "members": [{"member": "interstitial H, 0.5 Å into the amorphous SiO₂ from interface 1: Si126, 3.3 Å from the defect's centre, with bonds to four O", "note": "With the defect in charge −1, 9 bonds beyond the defect's own atoms have formed or broken, so the changes include a rearrangement of the stack.", "HSE06": 0.27, "r²SCAN": 0.25, "PBEsol": 0.25}, {"member": "interstitial H, 0.9 Å into the amorphous SiO₂ from interface 1: Si136, bonded to the added H, with bonds to four O and one H", "note": "Going by the potential at this atom in our DFT code's HSE06, a cell of twice the area would add -0.13 eV to its line.", "HSE06": -0.33, "r²SCAN": -0.33, "PBEsol": -0.32}], "agreement": {"margin": 0.1, "all methods": {"on_each_member's_sign": {"agree": 2, "disagree": 0}, "on_each_pair's_order": {"agree": 1, "disagree": 0}}, "r²SCAN against HSE06": {"on_each_member's_sign": {"agree": 2, "disagree": 0}, "on_each_pair's_order": {"agree": 1, "disagree": 0}, "mean_difference": -0.01, "mean_absolute_difference_as_percent_of_the_mean_size": 3.3, "mean_absolute_difference_in_changes_between_members_as_percent_of_their_mean_size": 3.3}, "PBEsol against HSE06": {"on_each_member's_sign": {"agree": 2, "disagree": 0}, "on_each_pair's_order": {"agree": 1, "disagree": 0}, "mean_difference": -0.005, "mean_absolute_difference_as_percent_of_the_mean_size": 5.0, "mean_absolute_difference_in_changes_between_members_as_percent_of_their_mean_size": 5.0}}}, {"quantity": "the change that the defect makes in an atom's Si 2p binding energy, in eV, with the defect in charge +1", "methods_and_checks": ["XPS binding energies by ΔSCF in VASP 6.6.1, with plane waves to 420 eV and PAW potentials, in the screened hybrid HSE06, the meta-GGA r²SCAN and the GGA PBEsol, each self-consistent. A binding energy is the total energy with one core electron taken from one atom, less the ground state's, with the atoms held. The valence electrons relax about the hole. The hole is spherical and has no spin, and the other core electrons are frozen, so there are no multiplets, spin–orbit splittings, satellites or widths. The structures were relaxed beforehand in our DFT code's HSE06. The runs have the one k-point (¼, ¼, ¼). The electron leaves the cell, and the hole's periodic images are removed by this study's own solution of Komsa and Pasquarello's model, with the layers' calculated optical permittivities. That leaves a lone hole at its nearest interface, with the thick layer on each side going on for ever, and with any layer of under 8.5 Å between them as it is. No layer has free carriers. The defect has the lowest form that a search found near its site, from starts that were built by rule or proposed by learned potentials. It's named as it was built, and its bonds show what it became. Only a few of the added and near atoms have a hole. Most near ones were picked for a bond to an added atom or for the largest change of their potential in our DFT code, so they aren't typical. Each charge has the spin that a search for lower electronic states found in our DFT code, and keeps it with the hole. Of the charges that stayed at the defect, those given are up to three that HSE06 has lowest as the Fermi level crosses the gap of amorphous HfO₂, with the one at its top, and the neutral one of a bare O vacancy. None under −4 was tried, and those over +4 only for some impurities and added protons. The defect's own images are removed by that model too, with static permittivities, and its cell is lined up with the clean stack at the far atoms. Each binding energy is calculated as a difference from the same line in a gas, and put on an absolute scale by the measured Si 2p at 107.3 eV in SiH₄ (as given in Ozaki, arXiv:1607.05544, 2016). A shift uses no measured value. The valence edge of amorphous HfO₂ is its bulk's, at the layer's middle in the clean stack, in each functional's own bands, and a crystal's includes spin–orbit coupling. Its distance from this cell's last filled level is our DFT code's, with r²SCAN's for PBEsol. A measurement from the Fermi level is higher by that level's height over the edge. Against measurements, this study's HSE06 values (r²SCAN's at metals) were off on average by 0.32 eV (28.4%) in 55 shifts of atoms at interfaces or defects (with the right sign in 50 of the 51 of 0.3 eV or more), 0.33 eV (12.1%) in 16 shifts between layers (with the right sign in 16 of the 16 of 0.3 eV or more) and 0.42 eV (42% of a typical shift of 1 eV) in 38 lines counted from another element's or from a metal's Fermi level. Our marks are 25% with nine right signs in ten for each of the first two groups, and 0.5 eV for the third. By those, the first misses. Without GeO₂'s values, whose miss led us to change Ge's PAW file, the first group was 0.29 eV (26.6%) off, and the first misses. 49 more measured values have no calculated one. A measured peak's assignment to a bonding is itself often inferred, and some were measured on another shell, as Ga's and Ge's 3d. Of the shifts in the first two groups, Si's 36 were 0.20 eV (10.8%) off. As a test of the frozen core, HSE06's shifts between gas molecules were set against all-electron ΔSCF in PySCF: Si 2p was, on average over 5 shifts, 0.26 eV (12%) too large. Each value is one atom's, in one small model, and atoms of one bonding differ by a few tenths of an eV in a glass. The core is frozen but for the hole."], "members": [{"member": "interstitial H, 1.7 Å into the amorphous SiO₂ from interface 1: Si126, 2.3 Å from the defect's centre, with bonds to four O", "HSE06": 1.09, "r²SCAN": 1.05, "PBEsol": 0.98}, {"member": "interstitial H, 2.1 Å into the amorphous SiO₂ from interface 1: Si136, 3.4 Å from the defect's centre, with bonds to four O", "note": "Going by the potential at this atom in our DFT code's HSE06, a cell of twice the area would add -0.16 eV to its line.", "HSE06": 0.27, "r²SCAN": 0.26, "PBEsol": 0.25}], "agreement": {"margin": 0.1, "all methods": {"on_each_member's_sign": {"agree": 2, "disagree": 0}, "on_each_pair's_order": {"agree": 1, "disagree": 0}}, "r²SCAN against HSE06": {"on_each_member's_sign": {"agree": 2, "disagree": 0}, "on_each_pair's_order": {"agree": 1, "disagree": 0}, "mean_difference": -0.025, "mean_absolute_difference_as_percent_of_the_mean_size": 3.7, "mean_absolute_difference_in_changes_between_members_as_percent_of_their_mean_size": 3.7}, "PBEsol against HSE06": {"on_each_member's_sign": {"agree": 2, "disagree": 0}, "on_each_pair's_order": {"agree": 1, "disagree": 0}, "mean_difference": -0.065, "mean_absolute_difference_as_percent_of_the_mean_size": 9.6, "mean_absolute_difference_in_changes_between_members_as_percent_of_their_mean_size": 11.0}}}]}